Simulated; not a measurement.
{"step": "H in the O vacancy → the vacancy + H on a nearby anion, in a cell of charge +1", "site": "a vacancy of O", "place": "1.4 Å into the amorphous Al₂O₃ from interface 1, the upper (001) face of Ge under Al₂O₃", "stack": "Al₂O₃ on Ge(001)", "series": ["the step H in the O vacancy → the vacancy + H on a nearby anion, in a cell of charge +1, at the O vacancy of amorphous Al₂O₃ in a stack of Al₂O₃ on Ge(001), by its depth at interface 1, the upper (001) face of Ge under Al₂O₃"], "model": "The clean cell has 242 atoms and is 11.4 × 11.4 Å in the plane. It repeats 17 Å of Ge and 13 Å of amorphous Al₂O₃, with no vacuum. The cell is a periodic stack of 17 Å of Ge(001), at its own r²SCAN lattice in the plane, and 13 Å of amorphous Al₂O₃, of about 3.1 g/cm³. The channel's two faces have 25 Ge–O and 4 Ge–H bonds, and 2 Ge–Ge between their own atoms. The film has just enough oxygen to close every shell. The learned potentials NEP89 and PET-MAD melted the film and cooled it over about 140 ps, with restraints that kept the faces' chosen bonds, the layers and a small dipole, and kept it from crystallising. It was chosen from several such quenches for a clean gap and a weak field in the channel, in r²SCAN. r²SCAN made and undid 12 defects in it, to let it settle, and relaxed its atoms and its period. A real interface has many local structures, and this is only one model. ", "method": "Plane-wave PAW DFT in our DFT code, with waves that fade out about a cutoff of 510 eV and end at 561, the one k-point (¼, ¼, ¼) and 0.01 eV of Gaussian smearing. A model of springs sketched routes for this step, with its possible partners and the sides from which they meet. A learned potential followed those, and proposed 4 routes. The meta-GGA r²SCAN took a single point at each one's top, and relaxed the ends of the lowest 3, with all atoms free in a fixed lattice. It ran a climbing-image nudged elastic band of five inner images on 1 of them. That path dipped under an end, so it was run again from the dip. The screened hybrid HSE06 then relaxed that route's ends and band again. The values in the double range-separated hybrid HISS are single points on HSE06's structures. A charge's periodic images are removed by this study's own solution of Komsa and Pasquarello's model for layered dielectrics. A band edge is the bulk's in the same functional, lined up by the potential in its layer. Every functional's start, top and end were solved with a search for lower electronic states. This is one step at one site of one model, and another mechanism can be lower. The energies have no vibrations, tunnelling or temperature.", "known_errors": "Against 10 measured activation energies of H₂'s reaction with dangling bonds and of the H's loss, with zero-point terms, HSE06 was 0.35 eV off on average (16% of their size). That missed our marks, but beat predicting no change between like cases. The others' mean misses were: HISS 0.36 eV (17%), r²SCAN 0.39 eV (18%). At the Si and Ge of a channel, its barriers counted from H₂ in the gas were on average 0.33 eV too low (21%), and its energies to free an H atom 0.48 eV too high (18%). Some of the measured barriers count from H₂ dissolved in the oxide, which could move that first error by 0.1 eV (6%) either way. Those are all in Si, SiGe, SiC or SiO₂, and no other material's, passivant's or step's energy was checked. In 162 cases drawn at random, a wider search from another seed found a top over 0.1 eV lower in r²SCAN for 11, by up to 1.05 eV (65% of its barrier). In 124 cases, VASP's r²SCAN barrier on the same structures differed by 0.01 eV on average (0.9%).", "notes": ["In HSE06 and r²SCAN an atom over 5 Å away moves by over 0.4 Å between the ends, so the energies may include a change in the stack itself.", "In HSE06, HISS and r²SCAN the start has spin or a change of bonds elsewhere in the stack. Its energy then depends on this thin cell, so no barrier or reaction energy uses it.", "In HSE06, HISS and r²SCAN the top has spin or a change of bonds elsewhere in the stack. Its energy then depends on this thin cell, so no barrier or reaction energy uses it.", "In HSE06, HISS and r²SCAN the end has spin or a change of bonds elsewhere in the stack. Its energy then depends on this thin cell, so no barrier or reaction energy uses it."], "conventions": "The reaction energy is the end's less the start's. Each is this route's own local minimum, with the reactants or the products side by side, and their lowest form can lie well under it. Atoms keep their numbers in the clean stack, but for added ones and the site's own H, which follow those, and z runs across the layers. Each near atom is given in one periodic image, so a bond may cross the cell's edge. An IAO charge is an atom's charge in our DFT code's intrinsic atomic orbitals. This thin cell's gap is wider than the bulk's, so it can hold a carrier on atoms that it would leave in a thick layer.", "bonds_in_HSE06": {"broken": ["Ge89–H243", "Al123–O220", "Al160–O200", "O167–Al229", "O203–Al222"], "formed": ["Al122–O203", "O167–H243", "O220–Al229"]}, "paths": {"HSE06": {"distance_along_it_angstrom": [0.0, 0.81, 1.48, 2.39, 3.14, 4.09, 5.02], "uncorrected_energy_eV": [0.0, 0.05, 0.08, 0.36, 1.08, 0.04, -0.03], "lengths_angstrom": {"Ge89–H243": [1.53, 1.54, 1.53, 1.55, 1.85, 2.71, 3.18], "Al122–O203": [2.65, 2.26, 2.09, 2.09, 2.09, 2.09, 2.07], "Al123–O220": [2.09, 2.54, 2.82, 2.93, 2.95, 2.97, 2.99], "Al160–O200": [2.05, 2.02, 1.99, 2.08, 2.13, 2.34, 2.74], "O167–Al229": [1.92, 2.02, 2.4, 3.0, 3.3, 3.17, 3.02], "O167–H243": [3.17, 3.2, 3.04, 2.33, 1.46, 0.97, 0.97], "Al168–H243": [3.84, 3.84, 3.85, 3.77, 3.56, 3.11, 2.96], "O203–Al222": [2.04, 2.42, 2.65, 2.69, 2.7, 2.72, 2.76], "O220–Al229": [2.44, 2.19, 1.97, 1.87, 1.85, 1.85, 1.85]}}, "r²SCAN": {"distance_along_it_angstrom": [0.0, 0.81, 1.47, 2.33, 3.15, 4.1, 5.0], "uncorrected_energy_eV": [0.0, 0.04, 0.08, 0.32, 1.05, 0.13, 0.05], "lengths_angstrom": {"Ge89–H243": [1.53, 1.53, 1.53, 1.55, 1.86, 2.71, 3.2], "Al122–O203": [2.67, 2.28, 2.09, 2.09, 2.1, 2.1, 2.08], "Al123–O220": [2.1, 2.55, 2.84, 2.93, 2.96, 2.97, 2.99], "Al160–O200": [2.06, 2.03, 2.09, 2.12, 2.16, 2.41, 2.76], "O167–Al229": [1.92, 2.02, 2.33, 2.94, 3.28, 3.15, 3.0], "O167–H243": [3.16, 3.2, 3.06, 2.4, 1.46, 0.98, 0.97], "Al168–H243": [3.84, 3.83, 3.85, 3.77, 3.54, 3.1, 2.96], "O203–Al222": [2.05, 2.43, 2.68, 2.7, 2.71, 2.74, 2.77], "O220–Al229": [2.43, 2.18, 2.0, 1.88, 1.85, 1.85, 1.85]}}}, "hydrogen's_vibrations_in_r²SCAN": {"moving_atoms_with_all_others_held": ["H243"], "harmonic_modes_per_cm": {"start": [549, 682, 2064], "top": ["1159i", 951, 1058], "end": [429, 1056, 3521]}, "zero_point_energy_to_add_eV": {"barrier": {"H": -0.08, "D": -0.056}, "reverse_barrier": {"H": -0.186, "D": -0.131}, "reaction_energy": {"H": 0.106, "D": 0.075}}}, "electrons_in_HSE06": {"gap of Ge, eV": 0.67, "start": {"iao_charges": {"H243": -0.04, "Ge89": 0.51, "Al168": 1.36, "O167": -0.89}}, "top": {"iao_charges": {"H243": 0.18, "Ge89": 0.37, "Al168": 1.35, "O167": -0.85}}, "end": {"iao_charges": {"H243": 0.41, "Ge89": 0.24, "Al168": 1.32, "O167": -0.77}}}, "ends_in_HSE06": {"start": [{"atom": "H243", "bonds_angstrom": {"Ge89": 1.534}}, {"atom": "Ge89", "bonds_angstrom": {"H243": 1.534, "O97": 1.908, "Ge86": 2.46, "Ge83": 2.507}, "bond_angles_degrees": [98.7, 104.5, 108.8, 113.9, 115.3, 115.8]}, {"atom": "Al168", "bonds_angstrom": {"O206": 1.708, "O200": 1.781, "O231": 1.848, "O186": 1.864}, "bond_angles_degrees": [97.3, 99.1, 102.4, 113.4, 116.7, 125.4]}, {"atom": "O167", "bonds_angstrom": {"Al235": 1.749, "Al199": 1.905, "Al229": 1.921}, "bond_angles_degrees": [98.4, 113.3, 129.7]}], "end": [{"atom": "H243", "bonds_angstrom": {"O167": 0.969}}, {"atom": "Ge89", "bonds_angstrom": {"O97": 2.02, "Ge86": 2.562, "Ge83": 2.604}, "bond_angles_degrees": [89.0, 100.0, 105.7]}, {"atom": "Al168", "bonds_angstrom": {"O206": 1.711, "O200": 1.733, "O231": 1.821, "O186": 1.836}, "bond_angles_degrees": [102.1, 102.3, 104.2, 115.1, 116.2, 116.6]}, {"atom": "O167", "bonds_angstrom": {"H243": 0.969, "Al235": 1.802, "Al199": 1.96}, "bond_angles_degrees": [111.4, 111.6, 136.9]}]}, "near_atoms_in_HSE06_angstrom": {"start": {"H243": [0.05, -0.43, -0.93], "O167": [-1.0, 0.2, 1.99], "Ge89": [0.57, 0.12, -2.27], "Al199": [-1.45, 1.73, 0.95], "O97": [1.73, 1.47, -1.6], "O223": [0.12, 2.56, 0.44], "Al235": [0.31, -0.04, 3.12], "O186": [1.35, -1.38, 2.38], "O107": [-2.24, -2.42, -1.1], "O200": [-1.32, -2.95, 1.43], "Al168": [0.37, -2.91, 1.98], "O126": [-3.15, 1.26, 1.57], "Al160": [-3.06, -2.52, 0.44], "O217": [1.02, 1.42, 3.73], "O134": [-1.57, 3.21, 2.09], "O206": [1.44, -3.77, 0.96], "O194": [-3.61, -1.24, 1.52], "Al179": [3.14, -1.38, 2.61], "Al229": [-2.74, -0.14, 2.75], "O212": [-0.07, -0.9, 4.63], "O170": [-2.69, 1.29, 3.88], "Al242": [-1.84, -4.65, 1.55], "Al133": [1.02, -5.15, 0.06], "O231": [0.2, -4.16, 3.34], "O182": [-0.61, 5.64, 0.81], "O220": [-5.08, -0.31, 3.42], "Al238": [1.63, -5.28, 3.46], "O203": [-4.03, 3.82, 3.88], "Al123": [-4.52, -1.96, 4.56], "Al222": [5.74, 3.96, 2.61], "Al122": [-4.14, -4.89, 3.73]}, "top, those over 0.1 Å from the start": {"H243": [0.0, 0.0, 0.0], "O167": [-0.43, 0.34, 1.35], "Ge89": [0.45, 0.11, -1.79], "Al199": [-1.37, 1.81, 0.81], "O223": [0.1, 2.81, 0.26], "Al235": [0.32, 0.01, 2.94], "O126": [-2.98, 1.19, 1.57], "O194": [-3.75, -1.28, 1.58], "Al229": [-3.29, -0.09, 2.94], "O212": [-0.17, -0.85, 4.5], "O182": [-0.6, 5.74, 0.77], "O220": [-5.12, 0.09, 3.15], "O203": [-3.56, 4.05, 3.98], "Al123": [-4.54, -2.34, 4.72], "Al222": [5.56, 3.85, 2.46], "Al122": [-4.03, -5.27, 3.73]}, "end, those over 0.1 Å from the start": {"H243": [-0.69, -0.5, 1.08], "O167": [-0.59, 0.29, 1.63], "Ge89": [0.42, 0.02, -1.85], "Al199": [-1.42, 1.85, 0.79], "O223": [0.11, 2.73, 0.32], "O186": [1.4, -1.4, 2.48], "O107": [-2.38, -2.3, -1.09], "O200": [-1.1, -2.83, 1.58], "Al168": [0.54, -2.98, 2.13], "O126": [-3.01, 1.18, 1.52], "Al160": [-3.46, -2.39, 0.25], "O134": [-1.53, 3.26, 2.0], "O206": [1.61, -3.82, 1.09], "O194": [-3.87, -1.25, 1.51], "Al229": [-3.31, -0.07, 2.9], "Al242": [-1.82, -4.42, 1.5], "O231": [0.37, -4.15, 3.52], "O182": [-0.6, 5.8, 0.78], "O220": [-5.12, 0.15, 3.16], "Al238": [1.75, -5.33, 3.55], "O203": [-3.52, 4.09, 3.97], "Al123": [-4.54, -2.34, 4.71], "Al222": [5.55, 3.86, 2.44], "Al122": [-3.99, -5.26, 3.71]}}, "in_a_second_code_eV": {"about": "r²SCAN single points on the same structures, over the start and uncorrected.", "VASP 6.6.1": {"top": 1.02, "end": 0.02}, "our DFT code": {"top": 1.05, "end": 0.05}}, "run_times": ["r²SCAN relaxation in our DFT code (242 atoms): 102 s on 16 vCPUs (AMD EPYC).", "r²SCAN single point with a search for lower states in our DFT code, 4 runs (242 atoms): 150 to 1,260 s each on 16 vCPUs (AMD EPYC, Intel Xeon).", "searches for saddles and their ends with a learned potential, and not DFT (242 atoms): 117 s on one shared H100.", "r²SCAN single point in our DFT code, 4 runs (242 atoms): 56 to 233 s each on 16 vCPUs (AMD EPYC, Intel Xeon).", "r²SCAN relaxation of a reaction's end in our DFT code, 8 runs (242 atoms): 197 to 527 s each on 16 vCPUs (AMD EPYC 9755, Intel Xeon).", "r²SCAN elastic band in our DFT code, 2 runs (242 atoms): 618 to 1,379 s each on 32 vCPUs (AMD EPYC, Intel Xeon).", "HSE06 relaxation in our DFT code (242 atoms): 231 s on 32 vCPUs (AMD EPYC).", "HSE06 single point with a search for lower states in our DFT code, 4 runs (242 atoms): 47 to 61 s each on one H100.", "HSE06 relaxation of a reaction's end in our DFT code, 2 runs (242 atoms): 229 to 567 s each on 32 vCPUs (AMD EPYC, Intel Xeon).", "HSE06 elastic band in our DFT code (242 atoms): 3,290 s on 32 vCPUs (Intel Xeon).", "HISS single point with a search for lower states in our DFT code, 3 runs (242 atoms): 60 to 74 s each on one H100.", "HISS single point with a search for lower states in our DFT code (242 atoms): 83 s on one H200.", "r²SCAN displacements of hydrogen in our DFT code, 3 runs (242 atoms): 312 to 424 s each on 16 vCPUs (Intel Xeon)."]}